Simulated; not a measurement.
{"formula": "ScSe", "space_group": "Fm-3m", "property": "a calculation that gave no result", "of": {"calculation": "a core-hole calculation", "settings": {"element": "Sc", "functional": "hse06"}}, "method": {"name": "a core-hole calculation in HSE06, for the crystal as relaxed in r²SCAN", "program": "dft"}, "notes": ["The remaining notes are on the crystal's structure and ground state.", "A real form can lie above another if it is made at high pressure or temperature. DFT can also misrank two forms, as r²SCAN puts rutile above anatase, and hcp Co above bcc."], "caution": "The crystal's structure or ground state is in some doubt; see the notes after the results.", "structure": {"cell": {"a": 5.46}, "sites": [["Sc", "4a", 0, 0, 0], ["Se", "4b", 0.5, 0.5, 0.5]], "relaxed_in": "r²SCAN", "starting_structure": "a measured one from the Crystallography Open Database"}, "ground_state": {"method": "r²SCAN", "program": "dft", "energy_above_hull_meV_per_atom": 33, "magnetic_order": "none"}, "notes_on_the_results": {"notes": ["The DFT code gave no binding energy, since with the hole the supercell's moments or occupations changed by more than it allows for a hole.", "The remaining notes are on the crystal's structure and ground state.", "The crystal lies 33 meV per atom above another structure of this formula, one built by analogy with a form of ScTe, in space group P6_3/mmc."]}, "run_times": {"this_calculation": ["HSE06 single point (2 atoms, 8×8×8 k-mesh): 7 s on 16 vCPUs (AMD EPYC).", "HSE06 ΔSCF core-level binding energy from a ground state and a spin-polarised core-hole run, with its final state rejected (32 atoms, 32 k-points): 10 min on 16 vCPUs (AMD EPYC).", "Together these used 2.8 vCPU-hours."]}}